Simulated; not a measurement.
{"material": "amorphous Hf₀.₆Ga₀.₄O₁.₃₁N₀.₃₃ on SiGe₃", "family": "amorphous insulators on silicon, germanium and other cubic channels", "design": {"channel": "SiGe3", "host": "Hf", "guest": "Ga", "share": 0.4, "nitrogen": 0.2}, "what": "one periodic stack of amorphous Hf₀.₆Ga₀.₄O₁.₃₁N₀.₃₃ and SiGe₃(001), with two interfaces", "formula": "Ga20Hf30Ge64N20O76Si24", "method": "A stack is periodic, with two abrupt interfaces on SiGe₃(001), and has no native oxide, interlayer, hydrogen or fixed charge. The insulator has just enough extra anions to take the electrons of the faces' cut bonds. The channel is an unstrained, ordered cell of eight atoms, and not a random alloy. The insulator was melted and quenched between the faces by the learned potential PET-MAD, with every mass set to 25 u, under restraints that keep the channel whole, its back bonds free of anions, the anions apart and the film unpolarised. Then r²SCAN relaxed it for up to about eight steps at one k-point, with the channel's inner planes held, and lined up the two sides by the potentials at their atoms. The insulator's edges are medians over 6 cells of the glass alone, which PET-MAD quenched and r²SCAN relaxed. They are from PBE0 with 1/ε∞ of exact exchange, in one snapshot of PET-MAD's zero-point and 300 K vibrations. The channel's edges are HSE06's at r²SCAN's lattice, with the valence edge raised as spin–orbit coupling raises r²SCAN's. The code is our DFT code, but for the channel's lattice and spin–orbit shift and the glass's ε∞, which are VASP's.", "check_against_measurements": {"summary": "This method failed its check, against internal photoemission from one group on 12 channels and photoemission from seven groups on silicon. Between channels, a change in the insulator's conduction edge over the channel's valence edge was 0.68 eV off (root mean square), where 0.5 was allowed and predicting no change gives 0.70. A change of insulator was 0.69 eV off for electrons, against 0.64, and 0.87 for holes, against 0.92. Without silica, both were about twice as far off as predicting no change. Against internal photoemission, the conduction edges of insulators other than silica lay 0.5 eV too low on silicon, on average, and 0.5 eV too high on germanium. Barriers for holes were 0.7 eV too high on average, and Al₂O₃'s and HfO₂'s on silicon 0.9 to 2.3 eV too high. Nine of the alloy channels weren't compared, SiGe among them. The channel's gap, which the barrier for electrons subtracts, is unchecked, as are the density, the permittivity and the bonds.", "properties": {}}, "caveats": ["The potential feels no long-range field, and it sets where the ions near the interface end up, and so the interface's dipole. Melting eight pairs again in r²SCAN moved their mean barriers by up to 0.7 eV, and the standard errors leave that out.", "A stack has a gap if r²SCAN gives it over 0.3 eV at its one k-point. The others are averaged in, and the mean is unsound if they are the majority.", "By our own rule, a cell is partly crystallised if its cations' strongest Bragg peak is over half a perfect crystal's. Glassy ones have 0.15 to 0.4 of it, and some lie between.", "The hybrid's gaps of these glasses can miss those of real films by about 2 eV either way. Silica's is 9.9 eV against a measured 8.9 (Afanas'ev and Stesmans, 2000)."], "this_stack": {"electron_barrier_ev": 1.485, "hole_barrier_ev": 2.457, "r2scan_gap_at_one_k_point_ev": 0.564}, "mean_of_all_stacks": {"electron_barrier_ev": 1.472, "hole_barrier_ev": 2.472, "percent_with_a_gap": 80.0}, "partly_crystallised": false, "strongest_bragg_peak_of_the_cations": 0.253, "mean_atom_of_the_channel_faces": {"bonds_to_insulator_anions": 1.938, "bonds_to_insulator_cations": 0.125, "bonds_along_the_face": 0.125, "share_with_under_four_bonds": 0.0}, "largest_force_left_ev_angstrom": 0.108, "quench_ps": 14.1, "structure_from_learned_potential": {"lattice_angstrom": [[11.229, 0.0, 0.0], [0.0, 11.229, 0.0], [0.0, 0.0, 30.976]], "sites_fractional": [["Ge", 0.9982, 0.9903, 0.4542], ["Ge", 0.2989, 0.2753, 0.4512], ["Ge", 0.9693, 0.446, 0.4573], ["Ge", 0.2666, 0.765, 0.4539], ["Ge", 0.5007, 0.9597, 0.4529], ["Ge", 0.7646, 0.3233, 0.4587], ["Ge", 0.4817, 0.4892, 0.4465], ["Ge", 0.7929, 0.7605, 0.4524], ["Ge", 0.3925, 0.1159, 0.4085], ["Ge", 0.3621, 0.6229, 0.4042], ["Ge", 0.8699, 0.1373, 0.4136], ["Ge", 0.8911, 0.6087, 0.4087], ["Si", 0.1321, 0.3712, 0.4105], ["Si", 0.1338, 0.8798, 0.4071], ["Si", 0.6281, 0.385, 0.4028], ["Si", 0.6404, 0.8631, 0.4062], ["Si", 0.254, 0.0032, 0.3634], ["Si", 0.2417, 0.4961, 0.3623], ["Si", 0.7541, 0.0033, 0.3651], ["Si", 0.7533, 0.5054, 0.3617], ["Ge", 0.0037, 0.2485, 0.365], ["Ge", 0.0064, 0.7512, 0.3641], ["Ge", 0.5064, 0.2503, 0.3623], ["Ge", 0.5018, 0.7472, 0.3632], ["Ge", 0.1264, 0.1236, 0.3172], ["Ge", 0.3736, 0.3764, 0.3172], ["Ge", 0.1264, 0.6236, 0.3172], ["Ge", 0.3736, 0.8764, 0.3172], ["Ge", 0.6264, 0.1236, 0.3172], ["Ge", 0.8736, 0.3764, 0.3172], ["Ge", 0.6264, 0.6236, 0.3172], ["Ge", 0.8736, 0.8764, 0.3172], ["Ge", 0.0014, 0.9986, 0.2709], ["Ge", 0.2486, 0.2514, 0.2709], ["Ge", 0.0014, 0.4986, 0.2709], ["Ge", 0.2486, 0.7514, 0.2709], ["Ge", 0.5014, 0.9986, 0.2709], ["Ge", 0.7486, 0.2514, 0.2709], ["Ge", 0.5014, 0.4986, 0.2709], ["Ge", 0.7486, 0.7514, 0.2709], ["Ge", 0.3736, 0.1236, 0.2256], ["Ge", 0.3736, 0.6236, 0.2256], ["Ge", 0.8736, 0.1236, 0.2256], ["Ge", 0.8736, 0.6236, 0.2256], ["Si", 0.1264, 0.3764, 0.2256], ["Si", 0.1264, 0.8764, 0.2256], ["Si", 0.6264, 0.3764, 0.2256], ["Si", 0.6264, 0.8764, 0.2256], ["Si", 0.2486, 0.9986, 0.1813], ["Si", 0.2486, 0.4986, 0.1813], ["Si", 0.7486, 0.9986, 0.1813], ["Si", 0.7486, 0.4986, 0.1813], ["Ge", 0.0014, 0.2514, 0.1812], ["Ge", 0.0014, 0.7514, 0.1812], ["Ge", 0.5014, 0.2514, 0.1812], ["Ge", 0.5014, 0.7514, 0.1812], ["Ge", 0.1264, 0.1236, 0.1359], ["Ge", 0.3736, 0.3764, 0.1359], ["Ge", 0.1264, 0.6236, 0.1359], ["Ge", 0.3736, 0.8764, 0.1359], ["Ge", 0.6264, 0.1236, 0.1359], ["Ge", 0.8736, 0.3764, 0.1359], ["Ge", 0.6264, 0.6236, 0.1359], ["Ge", 0.8736, 0.8764, 0.1359], ["Ge", 0.0, 0.9976, 0.0894], ["Ge", 0.2518, 0.2524, 0.0887], ["Ge", 0.9998, 0.4981, 0.087], ["Ge", 0.2526, 0.7494, 0.0869], ["Ge", 0.5029, 0.9939, 0.0887], ["Ge", 0.7548, 0.2514, 0.0892], ["Ge", 0.4948, 0.5037, 0.0895], ["Ge", 0.7537, 0.7498, 0.0865], ["Ge", 0.3694, 0.1143, 0.0444], ["Ge", 0.3714, 0.6183, 0.0379], ["Ge", 0.8722, 0.1163, 0.0423], ["Ge", 0.8674, 0.6125, 0.038], ["Si", 0.1388, 0.3855, 0.0422], ["Si", 0.1233, 0.8759, 0.0442], ["Si", 0.6286, 0.3847, 0.0493], ["Si", 0.6342, 0.8823, 0.0414], ["Si", 0.2305, 0.008, 0.9989], ["Si", 0.2227, 0.5246, 0.9881], ["Si", 0.7245, 0.0295, 0.9938], ["Si", 0.7135, 0.5076, 0.9939], ["Ge", 0.0339, 0.2277, 0.0057], ["Ge", 0.0126, 0.7364, 0.9983], ["Ge", 0.5196, 0.2382, 0.0106], ["Ge", 0.5346, 0.7258, 0.9999], ["N", 0.3456, 0.6294, 0.7901], ["Ga", 0.4403, 0.8693, 0.5324], ["O", 0.6514, 0.4339, 0.6547], ["Ga", 0.2888, 0.0502, 0.8104], ["O", 0.2754, 0.0502, 0.7518], ["N", 0.2618, 0.9065, 0.845], ["Hf", 0.6996, 0.5928, 0.6895], ["Ga", 0.516, 0.4843, 0.6219], ["O", 0.8095, 0.2123, 0.9097], ["O", 0.4353, 0.9014, 0.6456], ["O", 0.4905, 0.3251, 0.9624], ["O", 0.0841, 0.4686, 0.8126], ["N", 0.5847, 0.2601, 0.8809], ["O", 0.2606, 0.21, 0.5016], ["N", 0.8804, 0.0116, 0.641], ["N", 0.8735, 0.2684, 0.6791], ["N", 0.0003, 0.5083, 0.5127], ["O", 0.6302, 0.6389, 0.7513], ["O", 0.4897, 0.786, 0.947], ["Hf", 0.5876, 0.6749, 0.9044], ["O", 0.8963, 0.2175, 0.8139], ["O", 0.828, 0.0006, 0.8528], ["O", 0.2146, 0.6098, 0.6622], ["N", 0.5452, 0.756, 0.5594], ["Hf", 0.3803, 0.8871, 0.9071], ["O", 0.753, 0.8078, 0.6029], ["O", 0.0168, 0.2742, 0.9508], ["O", 0.9869, 0.3438, 0.7546], ["O", 0.7817, 0.9721, 0.9514], ["O", 0.3347, 0.9782, 0.5615], ["Hf", 0.1494, 0.4973, 0.8787], ["O", 0.3804, 0.4023, 0.6299], ["Hf", 0.8943, 0.1124, 0.5828], ["Ga", 0.3047, 0.7403, 0.8327], ["N", 0.6352, 0.1481, 0.9824], ["N", 0.0266, 0.8051, 0.6606], ["Hf", 0.273, 0.6758, 0.7284], ["O", 0.6608, 0.2454, 0.7201], ["O", 0.2536, 0.4805, 0.5526], ["N", 0.773, 0.7148, 0.5106], ["O", 0.5934, 0.9808, 0.5902], ["O", 0.8971, 0.8741, 0.4677], ["O", 0.0095, 0.4513, 0.6173], ["Ga", 0.2029, 0.1901, 0.634], ["O", 0.2805, 0.9431, 0.9561], ["O", 0.1703, 0.6637, 0.8572], ["O", 0.1318, 0.636, 0.9835], ["Hf", 0.6333, 0.1303, 0.541], ["Ga", 0.917, 0.1082, 0.6896], ["O", 0.9645, 0.7968, 0.9499], ["Ga", 0.5075, 0.607, 0.7898], ["N", 0.0993, 0.6979, 0.7608], ["O", 0.697, 0.8388, 0.7848], ["O", 0.2241, 0.8427, 0.7063], ["O", 0.8522, 0.6429, 0.6632], ["Hf", 0.2031, 0.084, 0.5415], ["O", 0.5256, 0.4998, 0.8941], ["Ga", 0.9387, 0.4138, 0.5641], ["O", 0.3173, 0.2069, 0.9047], ["Ga", 0.9026, 0.6361, 0.5388], ["Hf", 0.6977, 0.8635, 0.5431], ["O", 0.0709, 0.0237, 0.5043], ["O", 0.9974, 0.5234, 0.9087], ["Hf", 0.8125, 0.291, 0.752], ["N", 0.3143, 0.1021, 0.6658], ["N", 0.63, 0.6158, 0.9703], ["Hf", 0.0668, 0.2812, 0.8101], ["Hf", 0.4511, 0.0797, 0.6133], ["N", 0.1671, 0.3051, 0.6761], ["Hf", 0.3932, 0.3823, 0.9116], ["O", 0.8791, 0.8713, 0.7288], ["O", 0.6745, 0.0707, 0.7999], ["O", 0.3076, 0.4921, 0.7244], ["O", 0.7437, 0.2048, 0.5931], ["O", 0.5627, 0.1514, 0.6538], ["Ga", 0.0419, 0.7077, 0.8198], ["O", 0.8069, 0.5246, 0.5688], ["Hf", 0.8997, 0.3803, 0.9127], ["Ga", 0.7396, 0.6853, 0.7981], ["O", 0.4126, 0.2708, 0.7427], ["N", 0.2567, 0.4733, 0.9376], ["O", 0.5075, 0.4404, 0.7951], ["Hf", 0.8268, 0.9705, 0.7856], ["Hf", 0.04, 0.6284, 0.6413], ["O", 0.8916, 0.6372, 0.8021], ["Hf", 0.8354, 0.8349, 0.6616], ["O", 0.5412, 0.6023, 0.4797], ["O", 0.0436, 0.0231, 0.9005], ["Hf", 0.0591, 0.8718, 0.7325], ["N", 0.4009, 0.3785, 0.4786], ["Ga", 0.2688, 0.2014, 0.7188], ["O", 0.4933, 0.0065, 0.8966], ["Ga", 0.053, 0.9588, 0.6421], ["Hf", 0.3642, 0.9529, 0.7031], ["Hf", 0.3342, 0.4082, 0.7823], ["O", 0.156, 0.1284, 0.838], ["O", 0.0195, 0.957, 0.7897], ["O", 0.0687, 0.0387, 0.6971], ["O", 0.4363, 0.7419, 0.8713], ["Hf", 0.6265, 0.4175, 0.8453], ["O", 0.7232, 0.4494, 0.4919], ["Hf", 0.8679, 0.8789, 0.9056], ["Ga", 0.6619, 0.2547, 0.9368], ["O", 0.7607, 0.4079, 0.957], ["Ga", 0.4588, 0.1507, 0.8751], ["O", 0.1924, 0.7082, 0.499], ["O", 0.5487, 0.6281, 0.6472], ["O", 0.7346, 0.7656, 0.8936], ["O", 0.8033, 0.015, 0.5431], ["Ga", 0.2635, 0.4478, 0.6671], ["N", 0.3777, 0.8669, 0.4752], ["O", 0.0373, 0.6658, 0.5748], ["O", 0.5247, 0.9985, 0.7346], ["N", 0.4841, 0.2024, 0.5641], ["O", 0.9866, 0.8212, 0.8564], ["O", 0.2093, 0.2794, 0.772], ["O", 0.7947, 0.4173, 0.8624], ["Ga", 0.1477, 0.5834, 0.5323], ["O", 0.0283, 0.5159, 0.6967], ["O", 0.2455, 0.2284, 0.5798], ["O", 0.8046, 0.4804, 0.7378], ["O", 0.4279, 0.1373, 0.8171], ["N", 0.5738, 0.9743, 0.5059], ["Hf", 0.1329, 0.1704, 0.91], ["O", 0.8463, 0.1051, 0.7431], ["O", 0.7033, 0.2148, 0.4926], ["O", 0.6294, 0.6152, 0.8349], ["Ga", 0.0894, 0.9548, 0.8473], ["Ga", 0.0071, 0.3642, 0.6698], ["O", 0.964, 0.257, 0.5575], ["O", 0.5255, 0.4642, 0.5632], ["Hf", 0.3704, 0.348, 0.5482], ["Hf", 0.98, 0.5256, 0.7574], ["O", 0.6795, 0.29, 0.8004], ["Hf", 0.6449, 0.565, 0.5292], ["O", 0.1484, 0.121, 0.9798], ["O", 0.0951, 0.0667, 0.5998], ["Hf", 0.7552, 0.1692, 0.8491], ["Hf", 0.5506, 0.1611, 0.762], ["O", 0.0638, 0.3156, 0.8763], ["O", 0.4297, 0.7839, 0.7293], ["Hf", 0.5691, 0.8014, 0.6248], ["Ga", 0.5906, 0.8352, 0.7352], ["O", 0.3039, 0.4087, 0.8511], ["Hf", 0.6947, 0.2614, 0.6538], ["N", 0.6701, 0.7912, 0.6853]]}, "structure_after_r2scan": {"lattice_angstrom": [[11.229, 0.0, 0.0], [0.0, 11.229, 0.0], [0.0, 0.0, 30.976]], "sites_fractional": [["Ge", 0.9966, 0.9877, 0.454], ["Ge", 0.291, 0.2785, 0.4537], ["Ge", 0.9623, 0.4506, 0.4588], ["Ge", 0.2632, 0.765, 0.4554], ["Ge", 0.4953, 0.963, 0.4531], ["Ge", 0.7587, 0.3418, 0.4641], ["Ge", 0.4784, 0.4906, 0.4489], ["Ge", 0.787, 0.7636, 0.4535], ["Ge", 0.386, 0.1197, 0.4107], ["Ge", 0.3609, 0.6245, 0.404], ["Ge", 0.8698, 0.1301, 0.4113], ["Ge", 0.8841, 0.6106, 0.4098], ["Si", 0.126, 0.3726, 0.413], ["Si", 0.132, 0.8778, 0.4061], ["Si", 0.6266, 0.3833, 0.4039], ["Si", 0.6356, 0.8656, 0.4074], ["Si", 0.2536, 0.0037, 0.3637], ["Si", 0.2395, 0.4948, 0.3633], ["Si", 0.7513, 0.0005, 0.3647], ["Si", 0.7507, 0.5039, 0.3619], ["Ge", 0.0019, 0.2492, 0.3652], ["Ge", 0.0032, 0.7495, 0.3643], ["Ge", 0.5039, 0.2494, 0.3632], ["Ge", 0.5017, 0.7478, 0.3631], ["Ge", 0.1264, 0.1236, 0.3172], ["Ge", 0.3736, 0.3764, 0.3172], ["Ge", 0.1264, 0.6236, 0.3172], ["Ge", 0.3736, 0.8764, 0.3172], ["Ge", 0.6264, 0.1236, 0.3172], ["Ge", 0.8736, 0.3764, 0.3172], ["Ge", 0.6264, 0.6236, 0.3172], ["Ge", 0.8736, 0.8764, 0.3172], ["Ge", 0.0014, 0.9986, 0.2709], ["Ge", 0.2486, 0.2514, 0.2709], ["Ge", 0.0014, 0.4986, 0.2709], ["Ge", 0.2486, 0.7514, 0.2709], ["Ge", 0.5014, 0.9986, 0.2709], ["Ge", 0.7486, 0.2514, 0.2709], ["Ge", 0.5014, 0.4986, 0.2709], ["Ge", 0.7486, 0.7514, 0.2709], ["Ge", 0.3736, 0.1236, 0.2256], ["Ge", 0.3736, 0.6236, 0.2256], ["Ge", 0.8736, 0.1236, 0.2256], ["Ge", 0.8736, 0.6236, 0.2256], ["Si", 0.1264, 0.3764, 0.2256], ["Si", 0.1264, 0.8764, 0.2256], ["Si", 0.6264, 0.3764, 0.2256], ["Si", 0.6264, 0.8764, 0.2256], ["Si", 0.2486, 0.9986, 0.1813], ["Si", 0.2486, 0.4986, 0.1813], ["Si", 0.7486, 0.9986, 0.1813], ["Si", 0.7486, 0.4986, 0.1813], ["Ge", 0.0014, 0.2514, 0.1812], ["Ge", 0.0014, 0.7514, 0.1812], ["Ge", 0.5014, 0.2514, 0.1812], ["Ge", 0.5014, 0.7514, 0.1812], ["Ge", 0.1264, 0.1236, 0.1359], ["Ge", 0.3736, 0.3764, 0.1359], ["Ge", 0.1264, 0.6236, 0.1359], ["Ge", 0.3736, 0.8764, 0.1359], ["Ge", 0.6264, 0.1236, 0.1359], ["Ge", 0.8736, 0.3764, 0.1359], ["Ge", 0.6264, 0.6236, 0.1359], ["Ge", 0.8736, 0.8764, 0.1359], ["Ge", 0.9966, 0.0006, 0.0901], ["Ge", 0.2488, 0.2539, 0.0896], ["Ge", 0.9959, 0.5009, 0.088], ["Ge", 0.2485, 0.7518, 0.0876], ["Ge", 0.4995, 0.9963, 0.0896], ["Ge", 0.7513, 0.2537, 0.09], ["Ge", 0.4912, 0.5069, 0.0905], ["Ge", 0.7504, 0.7516, 0.0872], ["Ge", 0.363, 0.1142, 0.0451], ["Ge", 0.3647, 0.6199, 0.0384], ["Ge", 0.866, 0.118, 0.0426], ["Ge", 0.8605, 0.6128, 0.0385], ["Si", 0.1329, 0.3866, 0.0435], ["Si", 0.1163, 0.8764, 0.0448], ["Si", 0.6213, 0.3847, 0.0504], ["Si", 0.6287, 0.8836, 0.0423], ["Si", 0.2205, 0.0113, 0.0005], ["Si", 0.2124, 0.5269, 0.9902], ["Si", 0.7164, 0.032, 0.9953], ["Si", 0.7029, 0.5089, 0.9957], ["Ge", 0.0247, 0.2322, 0.0078], ["Ge", 0.0036, 0.7389, 0.9996], ["Ge", 0.5106, 0.2399, 0.0124], ["Ge", 0.5263, 0.7291, 0.0017], ["N", 0.3309, 0.632, 0.7922], ["Ga", 0.4345, 0.8757, 0.5331], ["O", 0.6335, 0.4412, 0.6571], ["Ga", 0.2746, 0.0526, 0.8127], ["O", 0.2588, 0.0498, 0.7542], ["N", 0.2479, 0.9088, 0.8476], ["Hf", 0.6835, 0.6009, 0.6904], ["Ga", 0.4994, 0.4945, 0.6239], ["O", 0.7974, 0.2142, 0.9114], ["O", 0.4224, 0.9122, 0.6466], ["O", 0.4773, 0.3262, 0.9643], ["O", 0.0711, 0.4703, 0.8147], ["N", 0.5721, 0.2613, 0.8828], ["O", 0.25, 0.2209, 0.5057], ["N", 0.8695, 0.0182, 0.6429], ["N", 0.8569, 0.2744, 0.6812], ["N", 0.9881, 0.5138, 0.5145], ["O", 0.616, 0.6389, 0.7528], ["O", 0.4771, 0.788, 0.9491], ["Hf", 0.5727, 0.6754, 0.9063], ["O", 0.8818, 0.2201, 0.8156], ["O", 0.8145, 0.0023, 0.8547], ["O", 0.2003, 0.6139, 0.6641], ["N", 0.5389, 0.7609, 0.5603], ["Hf", 0.3678, 0.8886, 0.9087], ["O", 0.7408, 0.8208, 0.6048], ["O", 0.0046, 0.2773, 0.9529], ["O", 0.9723, 0.347, 0.7567], ["O", 0.7702, 0.9759, 0.9522], ["O", 0.3253, 0.9829, 0.561], ["Hf", 0.1354, 0.499, 0.8811], ["O", 0.3667, 0.4093, 0.6326], ["Hf", 0.8825, 0.1209, 0.5853], ["Ga", 0.2893, 0.742, 0.8348], ["N", 0.6251, 0.1494, 0.9842], ["N", 0.0138, 0.8103, 0.6624], ["Hf", 0.2588, 0.68, 0.7303], ["O", 0.6459, 0.2486, 0.7217], ["O", 0.2383, 0.4792, 0.5549], ["N", 0.764, 0.7237, 0.5121], ["O", 0.5783, 0.9914, 0.5905], ["O", 0.8957, 0.8738, 0.4681], ["O", 0.9942, 0.4573, 0.6194], ["Ga", 0.1864, 0.1932, 0.637], ["O", 0.268, 0.9499, 0.9567], ["O", 0.1548, 0.6653, 0.8593], ["O", 0.124, 0.6395, 0.9853], ["Hf", 0.6262, 0.1383, 0.5422], ["Ga", 0.9033, 0.1145, 0.6917], ["O", 0.9497, 0.7964, 0.9513], ["Ga", 0.4927, 0.6092, 0.7917], ["N", 0.0879, 0.7037, 0.7631], ["O", 0.6831, 0.8412, 0.7859], ["O", 0.2112, 0.8458, 0.7075], ["O", 0.8372, 0.6493, 0.6649], ["Hf", 0.1935, 0.0882, 0.5432], ["O", 0.5133, 0.5004, 0.8962], ["Ga", 0.925, 0.4212, 0.5661], ["O", 0.3045, 0.208, 0.9069], ["Ga", 0.8913, 0.642, 0.5398], ["Hf", 0.6913, 0.8723, 0.544], ["O", 0.0692, 0.027, 0.5031], ["O", 0.9849, 0.525, 0.9118], ["Hf", 0.7974, 0.2961, 0.7536], ["N", 0.299, 0.1074, 0.6689], ["N", 0.6188, 0.617, 0.9724], ["Hf", 0.0518, 0.2839, 0.812], ["Hf", 0.4333, 0.0931, 0.6133], ["N", 0.1506, 0.3105, 0.6779], ["Hf", 0.3805, 0.384, 0.9138], ["O", 0.8681, 0.8757, 0.7307], ["O", 0.6612, 0.0729, 0.8016], ["O", 0.2917, 0.4953, 0.7267], ["O", 0.7331, 0.2116, 0.5957], ["O", 0.5453, 0.1585, 0.655], ["Ga", 0.0275, 0.7115, 0.8214], ["O", 0.7941, 0.5347, 0.5711], ["Hf", 0.8864, 0.3823, 0.914], ["Ga", 0.7249, 0.6872, 0.7992], ["O", 0.3981, 0.2736, 0.7454], ["N", 0.2441, 0.4741, 0.9397], ["O", 0.4914, 0.4427, 0.7975], ["Hf", 0.8132, 0.9736, 0.787], ["Hf", 0.0264, 0.6341, 0.643], ["O", 0.878, 0.642, 0.8033], ["Hf", 0.8231, 0.8409, 0.6637], ["O", 0.5303, 0.6075, 0.4816], ["O", 0.0312, 0.0267, 0.9033], ["Hf", 0.048, 0.8793, 0.7344], ["N", 0.3947, 0.3823, 0.4801], ["Ga", 0.2543, 0.2037, 0.7213], ["O", 0.4817, 0.0062, 0.8974], ["Ga", 0.0399, 0.9639, 0.6438], ["Hf", 0.3502, 0.9567, 0.7043], ["Hf", 0.318, 0.4118, 0.7845], ["O", 0.1423, 0.1312, 0.8402], ["O", 0.006, 0.9606, 0.7922], ["O", 0.0556, 0.0449, 0.6987], ["O", 0.4201, 0.7406, 0.8738], ["Hf", 0.6129, 0.4198, 0.8467], ["O", 0.7091, 0.461, 0.4965], ["Hf", 0.8529, 0.8785, 0.907], ["Ga", 0.6502, 0.2547, 0.9383], ["O", 0.7492, 0.4111, 0.9585], ["Ga", 0.446, 0.1518, 0.8772], ["O", 0.1884, 0.7069, 0.5001], ["O", 0.5375, 0.639, 0.6471], ["O", 0.7204, 0.7656, 0.8954], ["O", 0.7971, 0.0212, 0.5451], ["Ga", 0.2475, 0.4514, 0.6694], ["N", 0.3735, 0.868, 0.4756], ["O", 0.0274, 0.6703, 0.5764], ["O", 0.5101, 0.0031, 0.7365], ["N", 0.4823, 0.2146, 0.5652], ["O", 0.9732, 0.8239, 0.8585], ["O", 0.194, 0.2821, 0.7736], ["O", 0.7811, 0.4183, 0.8635], ["Ga", 0.1363, 0.5863, 0.5345], ["O", 0.0133, 0.5218, 0.6987], ["O", 0.2564, 0.2197, 0.5851], ["O", 0.7914, 0.4836, 0.7399], ["O", 0.414, 0.1398, 0.8192], ["N", 0.5663, 0.9812, 0.5065], ["Hf", 0.1205, 0.1735, 0.9123], ["O", 0.8312, 0.1083, 0.7447], ["O", 0.708, 0.2211, 0.4947], ["O", 0.6152, 0.6177, 0.8365], ["Ga", 0.0752, 0.9581, 0.8502], ["Ga", 0.9911, 0.3702, 0.6718], ["O", 0.9559, 0.2645, 0.5604], ["O", 0.5089, 0.4756, 0.5652], ["Hf", 0.3615, 0.3528, 0.5502], ["Hf", 0.9659, 0.5283, 0.7592], ["O", 0.6635, 0.2916, 0.802], ["Hf", 0.6287, 0.5809, 0.533], ["O", 0.1378, 0.1249, 0.9825], ["O", 0.0839, 0.0741, 0.6013], ["Hf", 0.7423, 0.1703, 0.8508], ["Hf", 0.537, 0.165, 0.7641], ["O", 0.0487, 0.3175, 0.8781], ["O", 0.416, 0.7874, 0.7312], ["Hf", 0.5578, 0.8147, 0.6256], ["Ga", 0.5752, 0.8406, 0.7369], ["O", 0.2897, 0.4108, 0.8535], ["Hf", 0.6766, 0.2687, 0.6558], ["N", 0.6558, 0.7981, 0.6869]]}, "definitions": "The barrier for holes is the channel's valence edge less the insulator's, and that for electrons is the insulator's conduction edge less the channel's. By our own rule, the glass's valence edge passes over one filled level for every 20 anions, which in oxides usually puts it 0.2 to 0.7 eV under the highest, and with nitrogen can put it further. Its conduction edge passes over up to as many empty levels that are spread over fewer than ten atoms.", "run_times": ["r²SCAN and HSE06 on the channel's crystal in our DFT code (8 atoms): 227 s on 16 vCPUs (AMD EPYC).", "melt, quench and vibrations of the glass with PET-MAD, 6 runs (111 atoms): 2,566 to 2,817 s each on 4 vCPUs (AMD EPYC).", "r²SCAN relaxation of the glass in our DFT code, 6 runs (111 atoms): 269 to 563 s each on 16 vCPUs (Intel Xeon).", "levels of the glass in our DFT code, once with HSE06 and twice with dielectric-dependent PBE0, 6 runs (111 atoms): 562 to 1,971 s each on 16 vCPUs (AMD EPYC, Intel Xeon).", "melt and quench of the insulator on the channel with PET-MAD, 10 runs (234 atoms): 427 to 1,447 s each on 16 vCPUs (AMD EPYC, Intel Xeon).", "r²SCAN relaxation of the stack in our DFT code, 10 runs (234 atoms): 236 to 748 s each on 16 vCPUs (AMD EPYC, Intel Xeon)."]}